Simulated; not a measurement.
{"formula": "Pd6Te", "space_group": "R-3m", "property": "surface energy and work function", "of": {"face": "(1 0 -1 1)", "termination": "half a plane of Te, with Pd at 0.54 Å beneath it as cut"}, "method": {"name": "r²SCAN on a slab", "program": "dft", "known_error": "In our r²SCAN tests, work functions were 0.2 eV too low on average and up to 0.7 (37 faces of 16 crystals), and five elements' mean surface energies within 21% of measurement; compounds' are untested."}, "notes": ["The surface stress is rough: in our test on one face of a metal, it went from 0.8 to 1.9 N/m with the mesh and the thickness.", "The cut leaves half of one plane on each side, and a face that ends in a whole plane can have very different values.", "The cut breaks 44.5 Pd–Pd (2.71 to 3.16 Å) and 24.0 Pd–Te (2.69 to 3.21 Å) bonds per nm², for the two new faces together.", "The slab is bare and stoichiometric. A learned potential (PET-OMat) chose its cut and starting positions, from which r²SCAN relaxed it. A reconstruction may have been missed, and no other thickness was tried.", "The values leave out spin–orbit coupling."], "values": {"surface_energy_J_per_m2": 1.29, "work_function_eV": 4.75, "tensile_surface_stress_averaged_over_directions_N_per_m": 1.7, "outer_atoms_move_out_from_slab_middle_A": {"Te": -0.28}}, "structure": {"cell": {"a": 4.487, "c": 19.151}, "sites": [["Pd", "6c", 0, 0, 0.1403], ["Pd", "6c", 0, 0, 0.2876], ["Pd", "6c", 0, 0, 0.4327], ["Te", "3a", 0, 0, 0]], "relaxed_in": "r²SCAN", "starting_structure": "a calculated one from the Alexandria database", "slab": {"atoms": 56, "thickness_A": 15.2, "surface_cell": {"a": 6.89, "b": 8.97, "gamma": 71.0}}}, "ground_state": {"method": "r²SCAN", "program": "dft", "energy_above_hull_meV_per_atom": 43, "magnetic_order": "none"}, "notes_on_the_results": {"notes": ["Another cut of this face gives 1.31 J/m², as the mean of its two sides."]}, "run_times": {"this_property": ["The learned potential PET-OMat, first guess at the structure, which DFT may not use (7 atoms): 9 s on 4 vCPUs (AMD EPYC).", "The learned potential PET-OMat, screening and relaxations of candidate slabs, 3 runs (at most 112 atoms): from 71 s (1 face) to 2.8 min (16 faces) on 16 vCPUs, summing to 5.3 min.", "r²SCAN relaxation in a fixed cell (14 atoms, 81 k-points, cell with vacuum, 4 steps): 18 s on 4 vCPUs (AMD EPYC 9R45).", "r²SCAN relaxation in a fixed cell (28 atoms, 45 k-points, cell with vacuum, 4 steps): 30 s on 16 vCPUs (AMD EPYC).", "r²SCAN single point, 4 runs: from 32 s (7 atoms, 1,859 k-points) to 2.0 min (28 atoms, 91 k-points, cell with vacuum) on 4 vCPUs (Intel Xeon), summing to 5.0 min.", "r²SCAN single point (14 atoms, 1,001 k-points): 63 s on 16 vCPUs (AMD EPYC).", "r²SCAN relaxation in a fixed cell, 3 runs (cell with vacuum): from 69 s (28 atoms, 54 k-points, 4 steps) to 5.4 min (56 atoms, 30 k-points, 7 steps) on 16 vCPUs (Intel Xeon), summing to 8.8 min.", "r²SCAN single point, 3 runs (cell with vacuum): from 62 s to 3.2 min (both of those: 28 atoms, 104 k-points) on 16 vCPUs, summing to 6.0 min.", "r²SCAN single point, 2 runs: 3.8 min (7 atoms, 1,872 k-points) and 3.8 min (14 atoms, 1,008 k-points) on 4 vCPUs.", "Together these used 6.6 vCPU-hours.", "These runs were for 5 cuts of its faces together."]}}